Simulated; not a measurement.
{"title": "F* + H* → HF(g), at the two atoms of one dimer (C–F and C–H) on otherwise H-covered diamond(001)-2×1", "sort": "recombinative desorption", "process": "epitaxy on diamond from the vapour, or its doping, pretreatment or contamination", "equation": "F* + H* → HF(g)", "surface": "H-covered diamond(001)-2×1: rows of dimers, eight to a cell. Each dangling bond bears H, except at the reacting site. The site is the two atoms of one dimer (C and C), of which the first bears F and the second H. In the equation, * marks a group on the surface.", "series": [{"series": "recombinative desorption, as the crystal changes (reaction: F* + H* → HF(g); face: (001)-2×1; cover of the other sites: H; site: the two atoms of one dimer)", "what_changes": "the crystal", "here": "diamond, at the two atoms of one dimer (C–F and C–H)"}, {"series": "recombinative desorption, as the reaction changes (crystal: diamond; face: (001)-2×1; cover of the other sites: H; site: the two atoms of one dimer)", "what_changes": "the reaction", "here": "F* + H* → HF(g), at the two atoms of one dimer (C–F and C–H)"}, {"series": "recombinative desorption, as the face changes (reaction: F* + H* → HF(g); crystal: diamond; cover of the other sites: H)", "what_changes": "the face", "here": "(001)-2×1, at the two atoms of one dimer (C–F and C–H)"}], "method": {"slab": "The slab has 7 atomic layers, and was built at the bulk's r²SCAN+rVV10 lattice constants. Its lowest two layers are held, as is the underside's ending of H on dimers. The top's reconstruction and cover were chosen, and weren't tested against others. For this record DFT relaxed all but the 48 held atoms of the slab's 144 (C₁₁₂H₃₁F), in a periodic cell of 10.06 by 10.06 Å at 90° (1.01 nm²) that is 22.5 Å high.", "dft": "Plane-wave PAW DFT in our DFT code, with a cutoff of 570 eV (around which the plane waves fade out), a 2×2 mesh of k-points shifted from Γ by 0.5 and 0.5 of a step, Gaussian smearing of 0.02 eV and a dipole correction. Each gas is one molecule in a box, at the same cutoff. Structures were converged on r²SCAN+rVV10's own forces, to 0.03 eV/Å unless a doubt says otherwise, by our optimiser, in which a learned potential only chooses the next point. Each energy is then a single point with a search for lower electronic states, magnetic ones included. The values in HSE06-D3(BJ), rev-vdW-DF2, RPBE and ωB97M-V are such single points on r²SCAN+rVV10's structures, and not those methods' own minima or saddles. RPBE has no dispersion term, so can put a state that dispersion binds, as it does a large adsorbed molecule, far too high.", "search": "Paths were searched with the potential PET-MAD (PET-MAD-S 1.6, learned from r²SCAN without spin), with D3(BJ) added. From 3 choices of reacting atoms it relaxed 95 poses with the bonds half made, tried to climb from 3 of them to saddles, and drove the bonds from 10 other starts, and found 10 paths, repeats included. One of the lowest paths was then tried in DFT. Each saddle has a negative curvature in DFT, and was followed down on both sides. A lower path, or another reaction altogether, may exist.", "clusters": "A value “on a cluster” is the slab's in ωB97M-V, plus the named method's less ωB97M-V's on C9H13F, which is cut from each structure around the reacting atoms, with H on its 12 cut bonds. A gas is its own cluster. Those runs are our DFT code's, all-electron and scalar-relativistic, with the functionals in x2c-TZVPPall with added diffuse functions, and with no counterpoise correction. CCSD(T) is on restricted Hartree–Fock orbitals, with a frozen core and frozen natural orbitals, in x2c-TZVPPall, and MP2 adds the step to x2c-QZVPPall with diffuse functions, without extrapolating. Whatever the cluster leaves out, such as most of a molecule's binding by dispersion, stays the hybrid's. As a test of the cut, the change from r²SCAN+rVV10 to ωB97M-V in the barrier differs by 0.05 eV between cluster and slab, or 1% of that value.", "zero_point_terms": "They are harmonic, from the vibrations of 8 atoms at and around the reacting bonds, with all the others held. Each is for r²SCAN+rVV10's own states, and needn't suit a method whose value is between others."}, "known_errors": ["This sort of step missed our check against measurements. Against 6 measured barriers to the desorption of H₂ from Si, Ge and diamond, and of HCl and HBr from Ge, with zero-point terms added and the lowest of our mechanisms for each, r²SCAN+rVV10 was off by 0.33 eV on average (15% of their mean size), and too high in 4. On the same structures the error was 0.34 eV (15%) in HSE06-D3(BJ), 0.43 eV (19%) in rev-vdW-DF2, 0.49 eV (21%) in RPBE. Of 8 differences over 0.3 eV between those cases, r²SCAN+rVV10 had the right sign in 8, and was off by 0.63 eV (39%) on average. Most of the references rest on desorption peaks with an assumed prefactor, and are uncertain by about 15%. The largest misses, on diamond, are each for one mechanism. ", "In 94 random steps of this kind, a second search with two to four times the tries found a path more than 0.1 eV lower, or one with no barrier, in 6, where barriers averaged 1.0 eV. Six slower ones hadn't ended, and neither search can find a mechanism that wasn't among its routes.", "On our structures, mostly of non-metals, VASP's single points repeated 133 of r²SCAN+rVV10's barriers to 0.008 eV on average (1% of their mean size), and 159 reaction energies to 0.012 eV (1%). A finer k-mesh moved such values by under 0.01 eV on average (under 1%), and by 0.17 eV at most.", "Energies are electronic ones, extrapolated to no smearing, with no zero-point, thermal or entropy terms and no spin–orbit coupling. They hold for this slab and coverage, and the slab's size wasn't varied for this case."], "reacting_bonds": {"site_and_mechanism": "the two groups join and leave", "bonds_to_form": ["F143–H144"], "bonds_to_break": ["C7–H144"], "pairs_that_the_search_drew_together": ["C6–H144"], "bonds_free_to_break_or_stay": ["C6–F143"]}, "outcome": "One saddle was found on the path.", "values": [{"quantity": "barrier", "definition": "The energy of the saddle less that of the surface before the step.", "eV": {"r²SCAN+rVV10": 3.43, "CCSD(T) on a cluster": 3.76, "HSE06-D3(BJ)": 3.58, "rev-vdW-DF2": 3.19, "RPBE": 3.03, "ωB97M-V": 3.7}, "agreement": "The slab's 4 methods with dispersion span 0.51 eV, or 15% of r²SCAN+rVV10's value.", "zero_point_term_to_add_eV": {"r²SCAN+rVV10": -0.22}}, {"quantity": "reverse barrier", "definition": "The energy of the saddle less that of the path's end.", "eV": {"r²SCAN+rVV10": 0.73, "CCSD(T) on a cluster": 1.12, "HSE06-D3(BJ)": 0.85, "rev-vdW-DF2": 0.7, "RPBE": 0.75, "ωB97M-V": 0.85}, "agreement": "The slab's 4 methods with dispersion span 0.15 eV, or 21% of r²SCAN+rVV10's value.", "zero_point_term_to_add_eV": {"r²SCAN+rVV10": -0.1}}, {"quantity": "reaction energy", "definition": "The energy of the products apart less that of the surface before the step. It's negative where the step releases energy. The surface after is the lowest of 2 relaxed forms.", "eV": {"r²SCAN+rVV10": 3.18, "CCSD(T) on a cluster": 2.96, "HSE06-D3(BJ)": 3.16, "rev-vdW-DF2": 2.94, "RPBE": 2.53, "ωB97M-V": 3.23}, "agreement": "The slab's 4 methods with dispersion agree on the sign, and span 0.29 eV, or 9% of r²SCAN+rVV10's value. RPBE, without dispersion, has the same sign as r²SCAN+rVV10.", "zero_point_term_to_add_eV": {"r²SCAN+rVV10": -0.16}}, {"quantity": "reaction energy before anything leaves", "definition": "The energy of the path's end less that of the surface before the step.", "eV": {"r²SCAN+rVV10": 2.69, "CCSD(T) on a cluster": 2.64, "HSE06-D3(BJ)": 2.73, "rev-vdW-DF2": 2.48, "RPBE": 2.28, "ωB97M-V": 2.85}, "agreement": "The slab's 4 methods with dispersion agree on the sign, and span 0.37 eV, or 14% of r²SCAN+rVV10's value. RPBE, without dispersion, has the same sign as r²SCAN+rVV10.", "zero_point_term_to_add_eV": {"r²SCAN+rVV10": -0.12}}, {"quantity": "desorption energy of what leaves", "definition": "The energy of the products apart less that of the path's end. It includes the surface's relaxation afterwards, and no barrier to it was searched for.", "eV": {"r²SCAN+rVV10": 0.49, "CCSD(T) on a cluster": 0.32, "HSE06-D3(BJ)": 0.43, "rev-vdW-DF2": 0.45, "RPBE": 0.25, "ωB97M-V": 0.38}, "agreement": "The slab's 4 methods with dispersion agree on the sign, and span 0.11 eV, or 22% of r²SCAN+rVV10's value. RPBE, without dispersion, has the same sign as r²SCAN+rVV10.", "zero_point_term_to_add_eV": {"r²SCAN+rVV10": -0.04}}], "rate_constants": {"about": "log₁₀ of rates in s⁻¹ over one saddle at one site, by harmonic transition-state theory. Each takes its method's energies, and r²SCAN+rVV10's quantum vibrations of the atoms that the zero-point terms cover, with those under 50 cm⁻¹ raised to that. The spread is that of the methods with dispersion. It isn't the whole error, since tunnelling, other paths, anharmonic motion and the other atoms' entropy are left out. None is given where a barrier is too low for the theory, or from a molecule that the method binds by under 3kT. They haven't been checked against measurements, and aren't rates of growth or etching.", "tables": [{"of": "From the surface before the step over the saddle.", "rates": [{"celsius": 700, "log10_per_second": {"r²SCAN+rVV10": -2.0, "CCSD(T) on a cluster": -3.7, "HSE06-D3(BJ)": -2.8, "rev-vdW-DF2": -0.8, "RPBE": 0.1, "ωB97M-V": -3.4}, "spread_in_decades": 2.9}, {"celsius": 900, "log10_per_second": {"r²SCAN+rVV10": 0.9, "CCSD(T) on a cluster": -0.5, "HSE06-D3(BJ)": 0.3, "rev-vdW-DF2": 2.0, "RPBE": 2.7, "ωB97M-V": -0.2}, "spread_in_decades": 2.5}, {"celsius": 1100, "log10_per_second": {"r²SCAN+rVV10": 3.0, "CCSD(T) on a cluster": 1.8, "HSE06-D3(BJ)": 2.5, "rev-vdW-DF2": 3.9, "RPBE": 4.5, "ωB97M-V": 2.0}, "spread_in_decades": 2.1}]}, {"of": "Backwards from the path's end over the saddle. The molecule can desorb instead, so this doesn't rank gases by how readily they react.", "rates": [{"celsius": 700, "log10_per_second": {"r²SCAN+rVV10": 9.5, "CCSD(T) on a cluster": 7.5, "HSE06-D3(BJ)": 8.9, "rev-vdW-DF2": 9.6, "RPBE": null, "ωB97M-V": 8.9}, "spread_in_decades": 2.1}, {"celsius": 900, "log10_per_second": {"r²SCAN+rVV10": 10.1, "CCSD(T) on a cluster": null, "HSE06-D3(BJ)": 9.6, "rev-vdW-DF2": 10.2, "RPBE": null, "ωB97M-V": 9.6}}, {"celsius": 1100, "log10_per_second": {"r²SCAN+rVV10": 10.5, "CCSD(T) on a cluster": null, "HSE06-D3(BJ)": 10.1, "rev-vdW-DF2": 10.6, "RPBE": null, "ωB97M-V": null}}]}]}, "states": {"about": "All of these are r²SCAN+rVV10's, unless a key names another method. An atom's number is its place in the cell, and a bonded neighbour is any atom within about 1.3 times the sum of the covalent radii, which at a saddle can be a mere contact. Energies count from the surface before the step, with any arriving gas far away. An imaginary wavenumber is from DFT's curvature along a direction that the optimiser's model gave, so its size is a lower limit. Stiff vibrations are the harmonic ones above 1300 cm⁻¹, of the atoms around the reacting bonds alone. A slab's gap and edges are those of the whole thin slab at its k-points, surface states and underside included, so they aren't the material's own. Those points omit Γ, so they can overstate even the slab's gap, and serve only to compare states. Where a molecule has no bound empty level, its LUMO is a state of its box. The dipole is the whole cell's, and is positive where its positive end is on top.", "in_order": [{"state": "the surface before the step", "is": "a minimum", "energy_eV": 0.0, "lengths_Å": {"F143–H144": 2.54, "C7–H144": 1.09, "C6–H144": 2.25, "C6–F143": 1.4}, "stiff_vibrations_per_cm": [3039], "bonded_neighbours_Å": {"C6": "F143 1.40, C26 1.54, C22 1.54, C7 1.61", "C7": "H144 1.09, C27 1.54, C23 1.54, C6 1.61", "F143": "C6 1.40", "H144": "C7 1.09"}, "bader_charges_e": {"C6": 0.53, "C7": 0.01, "F143": -0.69, "H144": 0.0}, "gap_eV": {"r²SCAN+rVV10": 4.56, "HSE06-D3(BJ)": 4.92}, "band_edges_from_the_vacuum_eV": {"r²SCAN+rVV10": {"highest_filled": -4.99, "lowest_empty": -0.42}, "HSE06-D3(BJ)": {"highest_filled": -5.46, "lowest_empty": -0.55}}, "dipole_e_Å": -0.07}, {"state": "the path's start", "is": "a minimum", "energy_eV": 0.0, "lengths_Å": {"F143–H144": 2.54, "C7–H144": 1.09, "C6–H144": 2.25, "C6–F143": 1.4}}, {"state": "the saddle", "is": "a saddle", "energy_eV": 3.43, "lengths_Å": {"F143–H144": 1.24, "C7–H144": 1.32, "C6–H144": 1.96, "C6–F143": 2.41}, "angles_deg": {"C7–H144–F143": 144, "C6–F143–H144": 54}, "imaginary_wavenumber_per_cm": 1412, "stiff_vibrations_per_cm": [1333, 1600], "bonded_neighbours_Å": {"C6": "C7 1.48, C22 1.48, C26 1.48", "C7": "H144 1.32, C6 1.48, C23 1.55, C27 1.55", "F143": "H144 1.24", "H144": "F143 1.24, C7 1.32"}, "bader_charges_e": {"C6": 0.01, "C7": -0.17, "F143": -0.73, "H144": 0.46}, "gap_eV": {"r²SCAN+rVV10": 2.04, "HSE06-D3(BJ)": 3.01}, "dipole_e_Å": -0.64}, {"state": "the path's end", "is": "a minimum", "energy_eV": 2.69, "lengths_Å": {"F143–H144": 0.96, "C7–H144": 1.79, "C6–H144": 2.66, "C6–F143": 3.59}, "stiff_vibrations_per_cm": [1351, 3150], "bonded_neighbours_Å": {"C6": "C7 1.40, C22 1.51, C26 1.51", "C7": "C6 1.40, C27 1.53, C23 1.53", "F143": "H144 0.96", "H144": "F143 0.96"}, "bader_charges_e": {"C6": -0.08, "C7": -0.16, "F143": -0.76, "H144": 0.67}, "gap_eV": {"r²SCAN+rVV10": 2.36, "HSE06-D3(BJ)": 3.26}, "dipole_e_Å": -0.41}, {"state": "the surface after the step", "is": "a minimum", "stiff_vibrations_per_cm": [1385], "bonded_neighbours_Å": {"C6": "C7 1.39, C26 1.52, C22 1.52", "C7": "C6 1.39, C23 1.52, C27 1.52"}, "bader_charges_e": {"C6": -0.1, "C7": -0.1}, "gap_eV": {"r²SCAN+rVV10": 2.7, "HSE06-D3(BJ)": 3.6}, "band_edges_from_the_vacuum_eV": {"r²SCAN+rVV10": {"highest_filled": -4.63, "lowest_empty": -1.93}, "HSE06-D3(BJ)": {"highest_filled": -5.03, "lowest_empty": -1.43}}, "dipole_e_Å": -0.06}, {"state": "the leaving gas", "is": "a molecule of HF", "lengths_Å": {"F143–H144": 0.92}, "stiff_vibrations_per_cm": [4093], "bonded_neighbours_Å": {"F143": "H144 0.92", "H144": "F143 0.92"}, "bader_charges_e": {"F143": -0.72, "H144": 0.72}, "homo_lumo_gap_eV": {"r²SCAN+rVV10": 9.74, "HSE06-D3(BJ)": 10.74}}]}, "structures": {"about": "Positions in Å of the reacting groups and the atoms that hold them, with the vacuum along +z. The slab is periodic in its plane, so two bonded atoms may be printed a cell apart. The minima and saddles are r²SCAN+rVV10's.", "the path's start": "C6 4.23 3.77 12.16; C7 5.85 3.77 12.17; C22 3.86 2.50 11.38; C23 6.20 2.50 11.38; C26 3.86 5.05 11.38; C27 6.20 5.05 11.38; F143 3.70 3.77 13.45; H144 6.23 3.77 13.20", "the saddle": "C6 4.33 3.77 11.95; C7 5.79 3.77 12.16; C22 3.84 2.49 11.40; C23 6.21 2.49 11.39; C26 3.84 5.05 11.40; C27 6.21 5.05 11.39; F143 4.70 3.77 14.33; H144 5.59 3.77 13.45", "the path's end": "C6 4.34 3.77 12.02; C7 5.74 3.77 12.08; C22 3.86 2.49 11.40; C23 6.20 2.49 11.39; C26 3.86 5.06 11.40; C27 6.20 5.06 11.39; F143 6.82 3.77 14.61; H144 6.34 3.77 13.77"}, "run_times": ["relaxations with the learned potential PET-MAD and D3(BJ) (144 atoms): 72 s on 8 vCPUs (AMD EPYC).", "search for the step's paths with the learned potential PET-MAD and D3(BJ) (144 atoms): 1,749 s on 16 vCPUs (AMD EPYC).", "r²SCAN+rVV10 relaxation in our DFT code, with the learned potential PET-MAD choosing the steps, 3 runs (142 to 144 atoms): 70 to 105 s each on 16 vCPUs (AMD EPYC, Intel Xeon).", "r²SCAN+rVV10 single point in our DFT code, with a search for lower electronic states, 7 runs (142 to 144 atoms): 101 to 521 s each on 16 vCPUs (AMD EPYC, Intel Xeon, Intel Xeon 6975P-C).", "r²SCAN+rVV10 search for saddles and their ends in our DFT code, with the learned potential PET-MAD choosing the steps (144 atoms): 1,584 s on 16 vCPUs (AMD EPYC).", "r²SCAN+rVV10 relaxation of a molecule in our DFT code, with the learned potential PET-MAD choosing the steps (2 atoms): 31 s on 8 vCPUs (Intel Xeon).", "r²SCAN+rVV10 single point of a molecule in our DFT code, with a search for lower electronic states (2 atoms): 44 s on 8 vCPUs (Intel Xeon).", "rev-vdW-DF2 single point of a molecule in our DFT code, with a search for lower electronic states (2 atoms): 11 s on 8 vCPUs (AMD EPYC).", "RPBE single point of a molecule in our DFT code, with a search for lower electronic states (2 atoms): 6 s on 8 vCPUs (AMD EPYC).", "HSE06-D3(BJ) single point of a molecule in our DFT code, with a search for lower electronic states (2 atoms): 12 s on 8 vCPUs (AMD EPYC).", "ωB97M-V single point of a molecule in our DFT code, with a search for lower electronic states (2 atoms): 35 s on 8 vCPUs (AMD EPYC).", "rev-vdW-DF2 single point in our DFT code, with a search for lower electronic states (144 atoms): 193 s on 16 vCPUs (Intel Xeon).", "RPBE single point in our DFT code, with a search for lower electronic states (144 atoms): 48 s on 16 vCPUs (AMD EPYC).", "HSE06-D3(BJ) single point in our DFT code, with a search for lower electronic states (144 atoms): 19 s on one H100.", "ωB97M-V single point in our DFT code, with a search for lower electronic states (144 atoms): 39 s on one H100.", "rev-vdW-DF2 single points on 3 structures in our DFT code, with a search for lower electronic states (144 atoms): 641 s on 16 vCPUs (Intel Xeon).", "RPBE single points on 3 structures in our DFT code, with a search for lower electronic states (144 atoms): 514 s on 16 vCPUs (Intel Xeon).", "HSE06-D3(BJ) single points on 3 structures in our DFT code, with a search for lower electronic states (144 atoms): 61 s on one H100.", "ωB97M-V single points on 3 structures in our DFT code, with a search for lower electronic states (144 atoms): 133 s on one H100.", "r²SCAN+rVV10 force constants by finite differences in our DFT code, 4 runs (142 to 144 atoms): 342 to 1,202 s each on 16 vCPUs (AMD EPYC, Intel Xeon).", "r²SCAN+rVV10 force constants by finite differences in our DFT code (2 atoms): 85 s on 8 vCPUs (Intel Xeon).", "single points of a molecule or a capped cluster in HSE06-D3(BJ), ωB97M-V, r²SCAN+rVV10, in a triple-zeta basis, in our DFT code, 5 runs (2 to 23 atoms): 7 to 38 s each on 8 vCPUs (AMD EPYC, Intel Xeon).", "CCSD(T) of a molecule or a capped cluster in a triple-zeta basis, with MP2 in a quadruple-zeta one, in our DFT code, 4 runs (21 to 23 atoms): 217 to 749 s each on 16 vCPUs (AMD EPYC, Intel Xeon).", "CCSD(T) of a molecule or a capped cluster in a triple-zeta basis, with MP2 in a quadruple-zeta one, in our DFT code (2 atoms): 9 s on 8 vCPUs (Intel Xeon)."]}